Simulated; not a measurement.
{"formula": "PdAl7", "space_group": "Cmcm", "property": "Bader charges", "method": {"name": "r²SCAN, with Bader's analysis of the density", "program": "our DFT code", "known_error": "In our tests on over 100 crystals, our DFT code's and VASP's mean charges of an element differed by 0.01 e in the median, and by about 0.3 e at most, in perchlorates, where our DFT code's match a calculation with all the electrons."}, "notes": ["Sites are numbered by element in the order of the structure's list, and are given only where an element's atoms differ by 0.05 e or more.", "A Bader charge is not an oxidation state: in a salt it's usually smaller, and in an alloy it also counts how the atoms share the space.", "Our own script averages the atoms' charges, and gives any maximum of the density on a bond between two like atoms of a non-metal or metalloid to those atoms.", "Electrons between the atoms, as in an electride, count as an atom's unless the density has a maximum there."], "values": {"mean_charges_e": {"Pd": -2.43, "Al": 0.35}, "charges_of_unlike_sites_e": {"Al1": 0.63, "Al2": 0.23, "Al3": 0.61, "Al4": 0.06}, "mean_basin_volumes_Å3": {"Pd": 25.1, "Al": 14.3}}, "structure": {"cell": {"a": 2.885, "b": 10.246, "c": 16.927}, "sites": [["Pd", "4c", 0, 0.1485, 0.25], ["Al", "4c", 0, 0.423, 0.25], ["Al", "8f", 0, 0.0234, 0.1139], ["Al", "8f", 0, 0.2394, 0.6401], ["Al", "8f", 0, 0.3643, 0.0099]], "relaxed_in": "r²SCAN", "starting_structure": "a calculated one from the Open Quantum Materials Database"}, "ground_state": {"method": "r²SCAN", "program": "our DFT code", "energy_above_hull_meV_per_atom": 80, "magnetic_order": "none"}, "run_times": {"this_property": ["Our DFT code, r²SCAN single point with Bader charges (16 atoms, 384 k-points): 14 s on 16 vCPUs (AMD EPYC)."]}}